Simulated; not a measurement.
{"formula": "PdZrTe3", "space_group": "P2_1/m", "property": "plasma frequency and Fermi velocity", "method": {"name": "r²SCAN+rVV10", "program": "The DFT code and BoltzTraP2 26.3.1", "known_error": "In our tests on 28 metals, its plasma frequencies missed the measured ones by 13% in the median and were mostly too high, most of all in the magnets Fe and FeSn, at 1.7 and 2.6 times the measured."}, "notes": ["BoltzTraP2 interpolated the bands from 570 irreducible k-points. The sums over the Fermi surface are at 300 K, without spin–orbit coupling. The plasma frequency is Drude's, unscreened. All electrons are taken to have one mean free path λ, which isn't calculated. Correlations that make electrons heavier are left out."], "structure": {"cell": {"a": 6.364, "b": 3.946, "c": 10.952, "beta": 94.31}, "sites": [["Pd", "2e", 0.0068, 0.25, 0.0913], ["Zr", "2e", 0.9679, 0.25, 0.6943], ["Te", "2e", 0.2696, 0.25, 0.9028], ["Te", "2e", 0.3395, 0.25, 0.2589], ["Te", "2e", 0.7808, 0.25, 0.4316]], "relaxed_in": "r²SCAN+rVV10", "starting_structure": "a calculated one from the Alexandria database"}, "values": {"plasma_frequency_eV": 2.89, "rms_fermi_velocity_1e5_m_per_s": 3.76, "resistivity_times_mean_free_path_1e-16_ohm_m2": 23.8, "lowest_plasma_frequency_eV": 1.64, "highest_plasma_frequency_eV": 3.98, "resistivity_times_mean_free_path_along_best_axis_1e-16_ohm_m2": 13.2, "resistivity_times_mean_free_path_along_worst_axis_1e-16_ohm_m2": 60.4}, "ground_state": {"method": "r²SCAN+rVV10", "program": "dft", "energy_above_hull_meV_per_atom": 87, "magnetic_order": "none"}, "notes_on_the_results": {"notes": ["The plasma frequency is 3.98 eV along b, 2.55 at 13° from the normal to the bc plane and 1.64 at 13° from c, with a root mean square of 2.89. On their own k-mesh, these sums have 0.62 states per eV and atom at the Fermi level.", "The resistivity times λ is 13.2 × 10⁻¹⁶ Ω m² along b, 29.8 at 10° from the normal to the bc plane and 60.4 at 10° from c, with a harmonic mean of 23.8."]}, "run_times": {"this_property": ["r²SCAN+rVV10 single point with band energies, 5 runs (10 atoms, 168 k-points): from 12 s (bands at 86 k-points) to 22 s (bands at 320 k-points) on 16 vCPUs (AMD EPYC), summing to 91 s.", "BoltzTraP2, band interpolation and Boltzmann transport, 3 runs (10 atoms, 6 bands): from 4 s (86 irreducible k-points) to 6 s (570 irreducible k-points) on 4 vCPUs (AMD EPYC), summing to 14 s.", "Together these used 25 vCPU-minutes."]}}